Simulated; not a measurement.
{"formula": "Ba6Co5O15", "space_group": "P1", "property": "effective masses", "method": {"name": "r²SCAN+U without spin–orbit coupling or phonons, as the bare bands' conductivity masses, averaged over each edge's carriers at 300 K", "program": "The DFT code and BoltzTraP2 26.3.1"}, "notes": ["A carrier's mass is the harmonic mean over directions.", "The distance to the next band is the least at one k-point, among the states within 0.1 eV of the edge.", "A density-of-states mass is that of one band with both spins which would hold as many carriers.", "The moments are held in their order, which a real crystal may have lost at 300 K. Another order, even of nearly the same energy, can halve or double a heavy mass.", "Values are capped at 50 mₑ. A heavier mass is only rough, and the interpolation's noise can make it far too light.", "These masses can depend strongly on the U, and with the same U two codes differed by a quarter in one of our tests. Real carriers in such a crystal may hop as small polarons, which are left out.", "Coordinates of k are in the reciprocal axes of the conventional cell.", "The remaining notes are on the crystal's structure and ground state.", "In our tests on oxides, the gap in r²SCAN with a U missed measured ones by 0.5 eV on average, and was about as often too wide as too narrow.", "r²SCAN+U can choose the wrong magnetic order, or give one to a crystal that really has none.", "With a U, an order of the d orbitals can distort a crystal far more than it really does."], "caution": "Some of these results are doubtful; see the notes after them.", "values": {"electron_mass_mₑ": "over 50", "electron_masses_by_direction_mₑ": {"at 3° from [110]": 45, "at 6° from [1−11]": "over 50", "at 25° from [1−1−1]": "over 50"}, "electron_density_of_states_mass_mₑ": 15, "effective_density_of_conduction_states_at_300_K_per_cm3": 1.4e+21, "conduction_bottom_at": "near k = (−0.14, 0.26, 0.16)", "distance_to_the_next_conduction_band_of_its_spin_eV": 0.2, "distance_to_the_conduction_bottom_of_the_other_spin_eV": 0.13, "hole_mass_mₑ": 5.4, "hole_masses_by_direction_mₑ": {"at 23° from the normal to the ac plane": 3.0, "at 14° from [111]": 7.1, "at 10° from [10−1]": 13}, "hole_density_of_states_mass_mₑ": 3.2, "effective_density_of_valence_states_at_300_K_per_cm3": 1.5e+20, "valence_top_at": "Γ", "distance_to_the_next_valence_band_of_its_spin_eV": 0.08, "distance_to_the_valence_top_of_the_other_spin_eV": 0.07}, "structure": {"cell": {"a": 7.148, "b": 7.154, "c": 7.165, "alpha": 88.57, "beta": 88.53, "gamma": 88.76}, "sites": [["Ba", "1a", 0, 0, 0], ["Ba", "1a", 0.1383, 0.5275, 0.828], ["Ba", "1a", 0.3252, 0.3468, 0.3227], ["Ba", "1a", 0.5048, 0.8163, 0.1841], ["Ba", "1a", 0.6724, 0.6724, 0.6533], ["Ba", "1a", 0.8539, 0.1763, 0.4682], ["Co", "1a", 0.0972, 0.7712, 0.4217], ["Co", "1a", 0.2932, 0.9701, 0.6183], ["Co", "1a", 0.494, 0.1763, 0.8335], ["Co", "1a", 0.7093, 0.3776, 0.0349], ["Co", "1a", 0.906, 0.5767, 0.2283], ["O", "1a", 0.0049, 0.5337, 0.4723], ["O", "1a", 0.0444, 0.8758, 0.6607], ["O", "1a", 0.1493, 0.6756, 0.1796], ["O", "1a", 0.1985, 0.0025, 0.3643], ["O", "1a", 0.2399, 0.2092, 0.6886], ["O", "1a", 0.332, 0.7164, 0.5279], ["O", "1a", 0.3769, 0.9314, 0.8645], ["O", "1a", 0.4608, 0.4182, 0.9513], ["O", "1a", 0.5334, 0.0404, 0.5674], ["O", "1a", 0.636, 0.1382, 0.0897], ["O", "1a", 0.6656, 0.4721, 0.2833], ["O", "1a", 0.7547, 0.302, 0.7925], ["O", "1a", 0.7977, 0.6291, 0.9906], ["O", "1a", 0.8598, 0.8204, 0.3293], ["O", "1a", 0.9627, 0.3383, 0.1267]], "relaxed_in": "r²SCAN+U (U = 2.3 eV on Co)", "starting_structure": "a guess, made by putting other elements into another crystal's structure, and relaxing or resizing it with learned potentials"}, "ground_state": {"method": "r²SCAN+U", "program": "dft", "energy_above_hull_meV_per_atom": 0, "magnetic_order": "ferrimagnetic", "kind_of_order_is_decided_in_this_method": false}, "notes_on_the_results": {"notes": ["The conduction band comes within 0.02 eV of its bottom at Γ too.", "Electrons, whose edge lies at a point near k = (−0.14, 0.26, 0.16): 44.7 mₑ at 3° from [110], 160 at 6° from [1−11] and 400 at 25° from [1−1−1], with a harmonic mean of 97. Their band comes within 0.02 eV of that edge at Γ, where the gap counts as direct. Their density-of-states mass, that of one band with both spins which would hold as many carriers as all their valleys do, is 14.6 mₑ. At the edge's own wavevector, the next band of its spin lies 0.24 eV higher. Among the states within 0.1 eV of the edge, that vertical distance falls to about 0.20 eV. The other spin's edge lies about 0.13 eV higher.", "The gap of these bands, 1.36 eV, is well under HSE06's, 2.56, but HSE06 can overstate the gaps of such compounds, so either may be the nearer.", "The remaining notes are on the crystal's structure and ground state.", "The crystal's structure is within 0.1 Å of space group C2.", "The crystal's relaxation began in space group R32 with 26 atoms in the primitive cell, and didn't keep that symmetry.", "The magnetic order is undecided, since the lowest states are too close to rank with confidence.", "The gap depends on the order: in r²SCAN+U and on the same k-points, another state, with opposed spins and no net moment, has a gap that is 0.05 eV wider."], "on_the_method": {"known_error": "We have no test on magnets or on bands as narrow as its electrons' and holes', whose masses depend strongly on the functional and the U, and whose real carriers often hop as small polarons."}}, "run_times": {"this_property": ["r²SCAN+U single point with band energies, 5 runs (26 atoms, 108 k-points, spin-polarised): from 59 s (bands at 1 k-point) to 3.7 min (bands at 320 k-points) on 16 vCPUs (AMD EPYC), summing to 13 min.", "BoltzTraP2, band interpolation and Boltzmann transport (26 atoms, 14 bands, 339 irreducible k-points): 5 s on 4 vCPUs (AMD EPYC).", "Together these used 3.4 vCPU-hours."]}}